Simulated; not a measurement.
{"formula": "SrLa6OsI12", "space_group": "R-3", "property": "electric field gradients and quadrupole couplings", "method": {"name": "r²SCAN+rVV10", "program": "dft", "known_error": "In our tests on 74 crystals, none a known magnet or with a U, 83 quadrupole couplings lay typically 10% from the measured ones, but small ones can be far off, and in four salts with nearly degenerate d orbitals Fe's Mössbauer splittings were mostly 1.6 to 3 times too large."}, "notes": ["The gradients are for atoms at rest. Vzz is the tensor's principal value of largest size. A coupling is the size of eQVzz/h, for the isotope's tabulated quadrupole moment Q (Stone, IAEA, INDC(NDS)-0833, 2021). A site's number counts its element's sites in the structure's order. The gradients are calculated with harder PAW data than usual, which can change the gradients at elements other than Os by about a tenth.", "Spin–orbit coupling is left out, which can move the gradients at and beside Os and I. In our tests it moved some heavy elements' by next to nothing, and Bi's in Bi₂Se₃ by over half.", "The gradients are those of the magnetic state, whose order, uneven filling of the orbitals or slight distortion can give a site a gradient or an asymmetry that the structure's symmetry forbids. Where it makes a site's atoms differ, the largest is given. An NQR line leaves out the hyperfine field of that order, which would split it.", "The remaining notes are on the crystal's structure and ground state.", "Without a U, r²SCAN+rVV10 can turn an insulating oxide or halide with moments into a metal.", "r²SCAN+rVV10 can give a metal moments that are too large, or that the real one lacks, and can choose the wrong order."], "caution": "Some of these results are doubtful; see the notes after them.", "values": {"sites": {"Sr": {"Vzz_1e21_V_per_m2": -0.41, "asymmetry": 0.0, "isotope": "87Sr", "quadrupole_coupling_size_MHz": 3.02, "highest_NQR_line_MHz": 0.503}, "La": {"Vzz_1e21_V_per_m2": -3.99, "asymmetry": 0.56, "isotope": "139La", "quadrupole_coupling_size_MHz": 19.9, "highest_NQR_line_MHz": 4.12}, "I1": {"Vzz_1e21_V_per_m2": -12.7, "asymmetry": 0.92, "isotope": "127I", "quadrupole_coupling_size_MHz": 212, "highest_NQR_line_MHz": 56.6}, "I2": {"Vzz_1e21_V_per_m2": -3.42, "asymmetry": 0.33, "isotope": "127I", "quadrupole_coupling_size_MHz": 56.9, "highest_NQR_line_MHz": 16.7}}}, "structure": {"cell": {"a": 16.047, "c": 11.352}, "sites": [["Sr", "3a", 0, 0, 0], ["La", "18f", 0.0447, 0.1631, 0.3557], ["Os", "3b", 0, 0, 0.5], ["I", "18f", 0.0166, 0.5874, 0.1632], ["I", "18f", 0.0508, 0.1842, 0.8315]], "relaxed_in": "r²SCAN+rVV10", "starting_structure": "a measured one from the Crystallography Open Database"}, "ground_state": {"method": "r²SCAN+rVV10", "program": "dft", "energy_above_hull_meV_per_atom": 0, "magnetic_order": "ferromagnetic", "kind_of_order_is_decided_in_this_method": false}, "notes_on_the_results": {"notes": ["By Löwdin's projections, Os's d orbitals hold 7.00 electrons, and dxy + dx²−y² − (dxz + dyz)/2 − dz² is 0.00, with z along the axis of Vzz. These counts move charge from anions to cations, so they compare only between sites with like neighbours, and to about 0.03 electron. A positive imbalance makes Vzz more positive, but uneven p orbitals, which aren't counted, often outweigh it.", "At Sr, La, I1 and I2, a coarser mesh of k-points may change the gradient by up to a quarter, or by 0.04 × 10²¹ V/m² where it is small.", "Where the asymmetry is near 1, Vzz's sign and axis say little.", "The remaining notes are on the crystal's structure and ground state.", "The magnetic order is undecided, since a rougher run with opposed spins, which are slight within the atomic spheres, ended near or below parallel spins and wasn't followed up.", "Spin–orbit coupling takes the ground state's density of states at the Fermi level from 0.40 to 0.29 per eV per atom."]}, "run_times": {"this_property": ["r²SCAN+rVV10 single point with electric field gradients, 2 runs (20 atoms, spin-polarised, 800 eV cutoff): 5.1 min (5×5×5 k-mesh) and 19 min (224 k-points) on 16 vCPUs (AMD EPYC).", "r²SCAN+rVV10 single point (20 atoms, 5×5×5 k-mesh, spin-polarised): 2.6 min on 16 vCPUs (AMD EPYC).", "Together these used 7.1 vCPU-hours."]}}